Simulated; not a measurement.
{"formula": "Bi2Ga2Cr2O9", "space_group": "Pbam", "property": "band gap", "method": {"name": "HSE06, without phonons or spin–orbit coupling, but for the values that name the coupling", "program": "dft", "known_error": "In our tests on 44 magnetic insulators of 3d metals, HSE06 missed the measured gap, mostly an edge of absorption, by 0.7 eV on average, and was usually too wide."}, "notes": ["Whether the gap is direct is judged in the zone of the magnetic cell, which is twice as large as the crystal's primitive cell and folds its bands.", "Excitations within a partly filled d shell can absorb light far below this gap.", "That is with the moments along c, and is only an estimate, since a magnet's band edges may be other states in the two methods.", "The remaining notes are on the crystal's structure and ground state.", "r²SCAN+U can choose the wrong magnetic order, or give one to a crystal that really has none."], "caution": "The crystal's structure or ground state is in some doubt; see the notes after the results.", "values": {"band_gap_eV": 3.1, "gap_type": "indirect", "least_direct_gap_eV": 3.14, "band_gap_with_spin_orbit_eV": 2.97, "sizes_of_the_largest_moments_within_atomic_spheres_μB": {"Cr": 2.42}}, "structure": {"cell": {"a": 7.99, "b": 8.295, "c": 5.909}, "sites": [["Bi", "4g", 0.1746, 0.3301, 0], ["Ga", "4h", 0.1485, 0.6637, 0.5], ["Cr", "4e", 0, 0, 0.2574], ["O", "2d", 0, 0.5, 0.5], ["O", "4g", 0.1468, 0.0708, 0], ["O", "4h", 0.1339, 0.0935, 0.5], ["O", "8i", 0.1302, 0.7935, 0.2435]], "relaxed_in": "r²SCAN+U (U = 1 eV on Cr)", "starting_structure": "a guess, made by putting other elements into another crystal's structure, and relaxing or resizing it with learned potentials"}, "ground_state": {"method": "r²SCAN+U", "program": "dft", "energy_above_hull_meV_per_atom": 0, "band_gap_eV": 2.05, "band_gap_with_spin_orbit_eV": 1.92, "magnetic_order": "antiferromagnetic"}, "notes_on_the_results": {"notes": ["The gap with spin–orbit coupling is HSE06's, less the 0.13 eV that the coupling takes from the gap in r²SCAN+U on this structure.", "The remaining notes are on the crystal's structure and ground state.", "In rougher runs, whose k-points may differ, another magnetic order lies only 2.1 meV per Cr above the one that is given, and has a gap in r²SCAN+U that is about 0.4 eV wider.", "The ground state's band edges weren't searched for again with spin–orbit coupling, so its gap with that may be too wide."]}, "run_times": {"this_property": ["HSE06 single point with band energies (60 atoms, 8 k-points, bands at 5 k-points, spin-polarised): 68 s on 32 vCPUs (AMD EPYC)."]}}